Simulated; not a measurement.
{"formula": "LiBaGdS3", "space_group": "Cmcm", "property": "orbital make-up of the electronic states", "method": {"name": "r²SCAN, with Löwdin's projections of the states", "program": "our DFT code", "known_error": "In our tests on 61 crystals, our DFT code and VASP agreed within 0.05 eV on a centre and 1 point on a share nine times in ten, but another choice of orbitals often changes a share by 10 to 60% of itself, and typically moves a centre by 0.1 eV, or by 0.3 for an early metal's d and 0.7 for a metal's p."}, "notes": ["Our DFT code projects the states on free atoms' orbitals, made orthogonal by Löwdin's method, and our own script averages over energy, so counts and shares are approximate.", "A shell's centre is the mean energy of the middle 80% of its filled states, over all its element's atoms, and its marks are the means around their 10% and 90% points. Its count includes its share of the bonds, so a formally empty shell has one too.", "r²SCAN puts Gd's filled 4f states about 3 eV too high, and its empty ones too low.", "Energies are from the valence-band top, and states are counted down to −12 eV, or −17 for Ba 5p, Gd 5d and S 3p. A shell may have gaps between its marks, so its centre is a mean and needn't be a level. Weight in a distant band can pull a mark far out, and the centre too.", "The shares of the highest filled and the lowest empty state are means over any states that are degenerate with them. Those within 0.3 eV can differ, since a flatter band nearby can outweigh that state.", "The rest of the states lies in shells that aren't named, such as most elements' outer s, or in no orbital, as between the atoms. Most metals' empty p shells aren't projected on, so their neighbours' counts and shares take in part of that weight.", "The empty d shell of Ba is projected on for the shares, and not for the counts.", "The d shells of Ba and Gd are wide enough to take in part of the neighbours' states, so their weight in the filled states can be too high.", "These states are calculated without spin–orbit coupling, which would split Ba 5p and Gd 4f.", "The remaining notes are on the crystal's structure and ground state.", "The gap in r²SCAN is typically 20 to 30% too narrow, by our tests.", "r²SCAN can choose the wrong magnetic order, or give one to a crystal that really has none."], "values": {"filled_shells": {"Ba 5p": {"electrons_per_atom": 6.0, "centre_eV": -11.98, "lower_mark_eV": -12.6, "upper_mark_eV": -10.8}, "Gd 5d": {"electrons_per_atom": 1.9, "centre_eV": null, "lower_mark_eV": null, "upper_mark_eV": -1.0}, "Gd 4f": {"electrons_per_atom": 7.1, "centre_eV": -3.8, "lower_mark_eV": -3.8, "upper_mark_eV": -3.8}, "S 3p": {"electrons_per_atom": 5.1, "centre_eV": -1.43, "lower_mark_eV": -2.6, "upper_mark_eV": -0.5}}, "shares_within_0.3_eV_of_the_valence_band_top_percent": {"S 3p": 91, "Ba 5d": 3, "Gd 4f": 3, "Gd 5d": 1, "the rest": 2}, "shares_within_0.3_eV_of_the_conduction_band_bottom_percent": {"Ba 5d": 44, "Gd 5d": 44, "S 3p": 4, "Gd 4f": 2, "the rest": 6}, "shares_of_the_highest_filled_state_percent": {"S 3p": 94, "Gd 4f": 4, "the rest": 2}, "shares_of_the_lowest_empty_state_percent": {"Ba 5d": 47, "Gd 5d": 45, "S 3p": 2, "the rest": 6}}, "structure": {"cell": {"a": 4.123, "b": 13.523, "c": 10.394}, "sites": [["Li", "4c", 0, 0.4711, 0.25], ["Ba", "4c", 0, 0.7452, 0.25], ["Gd", "4a", 0, 0, 0], ["S", "4c", 0, 0.0669, 0.25], ["S", "8f", 0, 0.3693, 0.0632]], "relaxed_in": "r²SCAN", "starting_structure": "a calculated one from the Open Quantum Materials Database"}, "ground_state": {"method": "r²SCAN", "program": "our DFT code", "energy_above_hull_meV_per_atom": 0, "magnetic_order": "antiferromagnetic"}, "notes_on_the_results": {"notes": ["Part of Gd 5d lies far down, among the s bands, which pull its lower mark down to −11.1 eV, and can pull its centre too, which comes out at −2.96 eV, so neither is given as a value.", "The highest energy at which Ba 5p holds most of the states is −11.74 eV, with no empty range between that and the next filled states.", "The remaining notes are on the crystal's structure and ground state.", "The crystal's relaxation began in space group Pnma with 24 atoms in the primitive cell, and ended within 0.03 Å of the higher symmetry of space group Cmcm."]}, "run_times": {"this_property": ["Our DFT code, r²SCAN single point with density of states, 2 runs (48 atoms, 3×3×3 k-mesh, 168-point k-mesh for the density of states, spin-polarised): 11 min each on 16 vCPUs (Intel Xeon).", "Of these, the runs added for the analysis of the shells (methods run: r²SCAN) used 2.9 vCPU-hours.", "Of these, the runs added for the analysis of the band edges (methods run: r²SCAN) used 2.9 vCPU-hours.", "A calculation may also rest on runs that weren't added for it."]}}